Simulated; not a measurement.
{"layers_of": "SiCl", "formula": "SiCl", "series": "Only the coverage changes.", "face": "Pt(111)", "about": "Part of a network of reactions for the thermal atomic layer deposition of Pt on itself. The slab was cut from the crystal at rev-vdW-DF2's lattice (a = 3.954 Å), and is 6.8 Å thick, with its lowest 50% of atoms held. In rev-vdW-DF2's tests of this slab with Cl, CO and an adatom, a finer k-mesh than the energies' moved an energy of adsorption by up to 0.02 eV (1.5%), a wider cell (where the site was the same) by 0.03 eV (1.7%), and more held layers by 0.04 eV (2.7%), where the percentages are of those energies' mean size.", "method": "Plane-wave PAW DFT in our DFT code. rev-vdW-DF2 made the structures and vibrations, from starts that learned potentials proposed, and r²SCAN+rVV10, optB88-vdW and RPBE are single points on those structures. optB88-vdW is close kin to rev-vdW-DF2, so their agreement shows little. RPBE has no dispersion, so it binds large fragments too weakly, to the slab and to each other. A star marks what is adsorbed. Energies are electronic, with no zero-point energy unless they say so. PET-MAD ran with D3 dispersion. The slab is Pt76, with its lowest 38 atoms held, in a cell of 1.29 nm² by 25 Å, with a dipole correction. Its k-mesh is 2×2 shifted for structures and 3×3 shifted for energies, which are extrapolated from a Gaussian smearing of 0.2 eV. Each energy had a search for lower electronic states. rev-vdW-DF2's also tested for a magnet, and the other methods have spin only where it found one. Each layer is the lowest that was found with every copy whole and touching the slab, and with no atom of the slab over about 1.8 Å from its site. It has to repeat with the cell, so an order that doesn't fit is missed. Copies may not come within bonding distance, of about 1.25 single bonds, except by metal, Si or B atoms, or as bare P. Nothing here tests a layer against breaking up, or against a compound of the film.", "known_errors": ["Against 9 binding energies of H, O and small molecules on Ru, Rh and Ir, derived from measurements, the mean absolute error was 0.33 eV (29% of the mean size) in rev-vdW-DF2, 0.49 (43%) in r²SCAN+rVV10, 0.33 (29%) in optB88-vdW and 0.29 (25%) in RPBE. In rev-vdW-DF2, all of them were too strong. RPBE's error is mostly that of NH₃ and two alkanes, which it binds too weakly or not at all. In rev-vdW-DF2, 7 differences between them of over 0.2 eV (0.61 on average) were 25% off, and 100% had the right sign. So rev-vdW-DF2 missed our pass mark (0.2 eV and 25%, with differences under 50% off and 85% right in sign). Trends between faces are barely tested. No measured case had a halogen, a precursor or a large ligand, or was on Mo or a compound.", "Against the 7 densest layers seen in vacuum on Ru and Rh, the mean absolute error was 0.10 of a layer (17% of the mean size) in rev-vdW-DF2, 0.14 (23%) in r²SCAN+rVV10, 0.10 (17%) in optB88-vdW and 0.08 (14%) in RPBE. Ours end where one more molecule binds by under 30 kT, partly at assumed temperatures, and Cl's and Br's were 56% and 31% too dense in rev-vdW-DF2, though slow sticking may limit the measured ones. Against 2 measured falls of binding with coverage on Ru, the mean absolute error was 0.18 eV (41% of the mean size) in rev-vdW-DF2, 0.15 (34%) in r²SCAN+rVV10, 0.18 (40%) in optB88-vdW and 0.07 (16%) in RPBE. So rev-vdW-DF2 met our pass mark (20% in the layers, and 0.2 eV and 50% in the falls). No measured case was of a large ligand, or on Mo or a compound.", "For 42 random fragments and faces, a search twice as long from another seed differed by 0.010 eV a copy on average over 216 counts (4% of their mean change with coverage), and 0.24 at worst, where no atom of the slab had moved by over 0.8 Å. Where one had, it was 0.037 eV a copy on average over 69 counts (11% of their mean change with coverage), and 0.23 at worst.", "In 54 random cases with no spin in the narrower cells, VASP's r²SCAN+rVV10 gave the changes in a copy's mean energy with coverage within 0.011 eV of this program's on average (2.4% of their mean size), and 0.05 eV at worst."], "search": "At each count the learned potential PET-MAD began 80 to 96 relaxations, of ordered and random arrangements and of changes to the lowest. Another learned potential also ranked the lowest, with short anneals. DFT relaxed up to 4 of each count, and a lower one may exist.", "reaction": "SiH4(g) + HCl(g) → SiCl* + 2.5 H2(g)", "how_to_read": "A further copy's energy is the mean for those added since the row before. Structures have z from the clean slab's highest atom. Only the last listed copy vibrates, with everything else still, and it needn't be a typical one.", "clean_face_in_rev-vdW-DF2": {"sides_Å": [[12.19, 0.0], [-6.09, 10.55]], "repeats_of_its_smallest_cell": 19, "work_function_eV": 5.95, "highest_atoms_Å": "Pt -1.60 6.85 -2.30; Pt -1.92 9.63 -2.30; Pt 1.61 0.18 -2.30; Pt 1.29 2.96 -2.30; Pt 0.96 5.74 -2.30; Pt 0.64 8.51 -2.30; Pt 3.85 1.85 -2.30; Pt 3.53 4.63 -2.30; Pt 3.21 7.40 -2.30; Pt 2.89 10.18 -2.30; Pt 6.42 0.74 -2.30; Pt 6.10 3.52 -2.30; Pt 5.78 6.29 -2.30; Pt 5.45 9.07 -2.30; Pt 8.66 2.40 -2.30; Pt 8.34 5.18 -2.30; Pt -4.17 7.96 -2.30; Pt 11.23 1.29 -2.30; Pt -1.28 4.07 -2.30; Pt -3.20 6.67 0.00; Pt -3.52 9.45 0.00; Pt 0.01 0.00 0.00; Pt -0.31 2.78 0.00; Pt -0.63 5.56 0.00; Pt -0.96 8.34 0.00; Pt 2.25 1.67 0.00; Pt 1.93 4.45 0.00; Pt 1.61 7.23 0.00; Pt 1.29 10.01 0.00; Pt 4.82 0.56 0.00; Pt 4.50 3.34 0.00; Pt 4.18 6.12 0.00; Pt 3.86 8.89 0.00; Pt 7.06 2.23 0.00; Pt 6.74 5.01 0.00; Pt 6.42 7.78 0.00; Pt 9.63 1.12 0.00; Pt 9.31 3.89 0.00"}, "layers": [{"copies": 1, "per_nm²": 0.8, "each_further_copy_eV": {"rev-vdW-DF2": -3.26, "r²SCAN+rVV10": -3.57, "optB88-vdW": -3.18, "RPBE": -2.66, "range": "0.91 eV, 29% of their mean size (0.39 eV without RPBE)", "signs": "agree"}, "in_rev-vdW-DF2": {"copies_by_their_bonds": {"Si to 3 Pt": 1}, "bonds_to_the_slab_Å": {"Si–Pt": "2.29"}, "mean_bader_charge_e": 1.33, "work_function_eV": 5.75, "largest_move_of_a_slab_atom_Å": 0.14, "the_last_copy's_wavenumbers_cm-1": "62 63 228 264 266 622", "structure_Å": "Si 6.11 3.53 1.61; Cl 6.11 3.53 3.64"}}, {"copies": 4, "per_nm²": 3.1, "each_further_copy_eV": {"rev-vdW-DF2": -3.1, "r²SCAN+rVV10": -3.4, "optB88-vdW": -3.03, "RPBE": -2.46, "range": "0.94 eV, 31% of their mean size (0.37 eV without RPBE)", "signs": "agree"}, "mean_of_all_copies_eV": {"rev-vdW-DF2": -3.14, "r²SCAN+rVV10": -3.44, "optB88-vdW": -3.07, "RPBE": -2.51}, "in_rev-vdW-DF2": {"copies_by_their_bonds": {"Si to 3 Pt": 4}, "bonds_to_the_slab_Å": {"Si–Pt": "2.27 to 2.35"}, "to_the_nearest_other_copy_Å": "3.71 to 4.29", "mean_bader_charge_e": 1.31, "work_function_eV": 5.33, "largest_move_of_a_slab_atom_Å": 0.27, "the_last_copy's_wavenumbers_cm-1": "61 62 229 262 268 617", "structure_Å": "Si 8.34 5.17 1.65; Cl 8.33 5.16 3.69; Si -2.06 9.30 1.65; Cl -2.11 9.16 3.68; Si 5.48 2.16 1.68; Cl 5.53 2.24 3.72; Si 2.90 10.17 1.64; Cl 2.86 10.20 3.68"}}, {"copies": 6, "per_nm²": 4.7, "mean_of_all_copies_eV": {"rev-vdW-DF2": -3.13, "r²SCAN+rVV10": -3.47, "optB88-vdW": -3.05, "RPBE": -2.45}, "in_rev-vdW-DF2": {"copies_by_their_bonds": {"Si to 4 Pt": 5, "Si to 5 Pt": 1}, "bonds_to_the_slab_Å": {"Si–Pt": "2.32 to 2.81"}, "to_the_nearest_other_copy_Å": "3.81 to 4.09", "mean_bader_charge_e": 1.21, "work_function_eV": 5.66, "largest_move_of_a_slab_atom_Å": 1.25, "the_last_copy_is_bonded": "Si to 4 Pt", "the_last_copy's_wavenumbers_cm-1": "72 79 198 245 322 562", "structure_Å": "Si -0.95 9.70 1.53; Cl -0.93 9.57 3.57; Si 5.15 6.35 1.11; Cl 5.07 6.28 3.17; Si -4.87 9.80 1.58; Cl -4.97 9.80 3.62; Si 3.36 2.51 1.63; Cl 3.53 2.52 3.66; Si 1.08 5.76 1.68; Cl 0.84 5.53 3.71; Si 2.99 9.94 1.50; Cl 3.27 10.21 3.51"}}, {"copies": 8, "per_nm²": 6.2, "mean_of_all_copies_eV": {"rev-vdW-DF2": -3.04, "r²SCAN+rVV10": -3.36, "optB88-vdW": -2.97, "RPBE": -2.33}, "in_rev-vdW-DF2": {"copies_by_their_bonds": {"Si to 4 Pt": 6, "Si to 3 Pt": 2}, "bonds_to_the_slab_Å": {"Si–Pt": "2.29 to 2.46"}, "to_the_nearest_other_copy_Å": "3.78 to 3.86", "mean_bader_charge_e": 1.26, "work_function_eV": 5.33, "largest_move_of_a_slab_atom_Å": 0.72, "the_last_copy_is_bonded": "Si to 4 Pt", "the_last_copy's_wavenumbers_cm-1": "75 82 219 234 331 591", "structure_Å": "Si 8.08 4.67 1.59; Cl 7.82 4.81 3.61; Si 1.31 0.67 1.59; Cl 1.58 0.83 3.62; Si 1.22 8.55 1.59; Cl 1.23 8.24 3.61; Si -2.56 8.15 1.60; Cl -2.56 8.15 3.65; Si 5.11 8.15 1.64; Cl 5.37 8.05 3.66; Si 5.81 1.50 1.64; Cl 5.60 1.32 3.66; Si 3.52 4.62 1.63; Cl 3.52 4.62 3.68; Si -0.32 4.23 1.64; Cl -0.36 4.50 3.67"}}, {"copies": 9, "per_nm²": 7.0, "each_further_copy_eV": {"rev-vdW-DF2": -2.38, "r²SCAN+rVV10": -2.79, "optB88-vdW": -2.23, "RPBE": -1.43, "range": "1.36 eV, 62% of their mean size (0.56 eV without RPBE)", "signs": "agree"}, "mean_of_all_copies_eV": {"rev-vdW-DF2": -2.97, "r²SCAN+rVV10": -3.3, "optB88-vdW": -2.89, "RPBE": -2.23}, "in_rev-vdW-DF2": {"copies_by_their_bonds": {"Si to 4 Pt": 9}, "bonds_to_the_slab_Å": {"Si–Pt": "2.31 to 2.49"}, "to_the_nearest_other_copy_Å": "3.58 to 3.66", "mean_bader_charge_e": 1.25, "work_function_eV": 5.32, "largest_move_of_a_slab_atom_Å": 0.73, "the_last_copy's_wavenumbers_cm-1": "77 97 209 263 311 575", "structure_Å": "Si -3.35 7.99 1.74; Cl -3.40 7.88 3.77; Si 3.53 1.46 1.54; Cl 3.68 1.30 3.58; Si 5.20 8.32 1.57; Cl 5.11 8.30 3.61; Si 6.61 3.44 1.54; Cl 6.67 3.65 3.58; Si -0.18 1.46 1.56; Cl -0.12 1.39 3.61; Si -1.71 4.78 1.73; Cl -1.58 4.79 3.77; Si 2.36 10.80 1.57; Cl 2.38 10.89 3.61; Si 0.25 7.81 1.73; Cl 0.19 7.91 3.77; Si 3.35 5.12 1.54; Cl 3.14 5.07 3.58"}}, {"copies": 10, "per_nm²": 7.8, "mean_of_all_copies_eV": {"rev-vdW-DF2": -2.82, "r²SCAN+rVV10": -3.15, "optB88-vdW": -2.73, "RPBE": -2.04}, "in_rev-vdW-DF2": {"copies_by_their_bonds": {"Si to 4 Pt": 9, "Si to 5 Pt": 1}, "bonds_to_the_slab_Å": {"Si–Pt": "2.27 to 2.67"}, "to_the_nearest_other_copy_Å": "3.00 to 3.61", "mean_bader_charge_e": 1.24, "work_function_eV": 5.2, "largest_move_of_a_slab_atom_Å": 1.31, "the_last_copy_is_bonded": "Si to 4 Pt", "the_last_copy's_wavenumbers_cm-1": "106 129 213 279 332 582", "structure_Å": "Si 3.81 10.34 1.76; Cl 3.63 10.18 3.80; Si 5.28 5.49 1.54; Cl 5.22 5.49 3.58; Si 0.16 9.23 1.74; Cl 0.01 9.21 3.77; Si 1.60 0.62 1.83; Cl 1.86 0.83 3.85; Si -1.92 6.23 1.63; Cl -1.88 6.18 3.66; Si 8.36 3.04 1.53; Cl 8.29 3.10 3.57; Si 5.01 1.94 1.52; Cl 5.09 1.99 3.56; Si -0.48 3.39 1.14; Cl -0.47 3.18 3.21; Si 1.76 5.85 1.71; Cl 1.77 5.91 3.75; Si -4.69 8.19 1.74; Cl -4.60 7.98 3.77"}}, {"copies": 11, "per_nm²": 8.6, "mean_of_all_copies_eV": {"rev-vdW-DF2": -2.62, "r²SCAN+rVV10": -2.92, "optB88-vdW": -2.53, "RPBE": -1.82}, "in_rev-vdW-DF2": {"copies_by_their_bonds": {"Si to 4 Pt": 8, "Si to 3 Pt": 3}, "bonds_to_the_slab_Å": {"Si–Pt": "2.27 to 2.50"}, "to_the_nearest_other_copy_Å": "3.12 to 3.16", "mean_bader_charge_e": 1.23, "work_function_eV": 4.89, "largest_move_of_a_slab_atom_Å": 0.94, "the_last_copy_is_bonded": "Si to 3 Pt", "the_last_copy's_wavenumbers_cm-1": "107 127 226 281 306 612", "structure_Å": "Si 8.32 2.29 1.88; Cl 8.28 2.41 3.91; Si 0.78 6.52 1.61; Cl 0.83 6.60 3.65; Si 7.64 7.16 1.69; Cl 7.30 7.47 3.69; Si 0.88 3.39 1.62; Cl 0.90 3.35 3.67; Si -1.13 9.33 1.65; Cl -1.08 9.26 3.70; Si 11.16 0.47 1.69; Cl 11.19 0.60 3.74; Si 2.25 0.32 1.56; Cl 2.20 0.34 3.60; Si 2.40 9.42 1.72; Cl 2.25 9.50 3.76; Si 5.16 2.18 1.81; Cl 4.99 2.28 3.84; Si 4.42 5.25 1.72; Cl 4.29 5.63 3.72; Si 9.93 5.04 1.81; Cl 9.92 5.28 3.83"}}, {"copies": 12, "per_nm²": 9.3, "mean_of_all_copies_eV": {"rev-vdW-DF2": -2.45, "r²SCAN+rVV10": -2.7, "optB88-vdW": -2.38, "RPBE": -1.64}, "in_rev-vdW-DF2": {"copies_by_their_bonds": {"Si to 4 Pt": 6, "Si to 3 Pt": 4, "Si to 2 Pt": 2}, "bonds_to_the_slab_Å": {"Si–Pt": "2.24 to 2.44"}, "to_the_nearest_other_copy_Å": "2.37 to 3.19", "contacts_of_bonding_length_between_copies": {"Si–Si": 3}, "mean_bader_charge_e": 1.15, "work_function_eV": 5.15, "largest_move_of_a_slab_atom_Å": 1.48, "the_last_copy_is_bonded": "Si to 2 Pt", "the_last_copy's_wavenumbers_cm-1": "100 134 174 272 355 525", "structure_Å": "Si -1.51 7.84 1.97; Cl -1.29 8.90 3.70; Si 2.57 9.95 1.70; Cl 2.17 10.11 3.68; Si 2.97 0.91 1.46; Cl 2.74 0.95 3.52; Si 5.59 2.51 1.48; Cl 5.81 2.18 3.49; Si -4.66 8.53 1.60; Cl -4.51 8.55 3.63; Si 1.33 6.40 2.14; Cl 1.43 7.06 4.10; Si 9.06 2.66 1.62; Cl 8.99 2.69 3.66; Si 0.24 4.09 2.80; Cl -0.29 3.95 4.79; Si 7.48 5.38 1.30; Cl 7.29 5.31 3.35; Si 4.59 7.35 2.02; Cl 4.67 7.67 4.03; Si -0.45 0.94 1.76; Cl -0.56 0.58 3.78; Si 2.60 4.07 2.61; Cl 3.46 4.19 4.49"}}], "denser_layers": "With 14 copies DFT's relaxations left no such layer: a copy broke up (4 starts); one of the slab's atoms left its site (3 starts). So the last row is where the search ended, and a real layer may saturate before or after it.", "lower_structures": ["In rev-vdW-DF2, with 11 in the cell, a start in which one of the slab's atoms left its site ended 0.21 eV a cell lower, so that layer is at best metastable.", "In rev-vdW-DF2, with 12 in the cell, a start in which one of the slab's atoms left its site ended 0.67 eV a cell lower, so that layer is at best metastable."], "whether_the_methods_agree_on_further_copies": {"margin_eV": 0.05, "on_each_member's_sign": {"agree": 3, "disagree": 0}, "on_each_pair's_order": {"agree": 3, "disagree": 0}}, "doubts": ["Some of these results are doubtful; see the notes after them."], "notes_on_the_results": {"doubts": ["With 6, 10, 11, 12 in the cell, atoms of the slab move by up to 1.5 Å, which the listed structures don't show. So those energies include a lifting of atoms or a rebuilding of the face, which wasn't searched for itself. They can lie several eV a cell above the lowest, so no further copy's energy is listed between such a row and the next."]}, "run_times": ["a search for a fragment's layers with the learned potential PET-MAD (114 atoms): 4,592 s on 16 vCPUs (AMD EPYC).", "anneals by molecular dynamics, and relaxations with a learned potential, and not DFT, 10 runs (78 to 106 atoms): 93 to 128 s each on one shared H100.", "relaxations with a learned potential, and not DFT, 10 runs (78 to 106 atoms): 1 to 3 s each on one shared H100.", "rev-vdW-DF2 relaxation of a slab in our DFT code, 41 runs (76 to 106 atoms): 67 to 1,021 s each on 16 vCPUs (AMD EPYC, Intel Xeon).", "rev-vdW-DF2 single point on a slab in our DFT code, with a search for lower electronic states, 10 runs (76 to 100 atoms): 26 to 1,555 s each on 16 vCPUs (AMD EPYC, Intel Xeon).", "r²SCAN+rVV10 single point on a slab in our DFT code, with a search for lower electronic states, 9 runs (76 to 100 atoms): 201 to 729 s each on 16 vCPUs (AMD EPYC, Intel Xeon).", "optB88-vdW single point on a slab in our DFT code, with a search for lower electronic states, 9 runs (76 to 100 atoms): 71 to 174 s each on 16 vCPUs (AMD EPYC, Intel Xeon).", "RPBE single point on a slab in our DFT code, with a search for lower electronic states, 9 runs (76 to 100 atoms): 43 to 343 s each on 16 vCPUs (AMD EPYC, Intel Xeon).", "rev-vdW-DF2 force constants of an adsorbate by finite differences in our DFT code, 8 runs (78 to 100 atoms): 265 to 1,006 s each on 16 vCPUs (AMD EPYC, Intel Xeon)."]}